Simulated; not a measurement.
{"formula": "Ag2CdSiSe4", "space_group": "I-42m", "property": "Seebeck coefficient against doping and temperature", "of": {"carriers": "electrons"}, "method": {"name": "Boltzmann equation at a constant relaxation time, on r²SCAN's bands with spin–orbit coupling and without rVV10", "program": "The DFT code and BoltzTraP2 26.3.1", "known_error": "In our tests on 18 doped crystals with gaps under 1 eV in r²SCAN, it missed 76 measured coefficients by 24 μV/K in the median, and nine in ten by under 100."}, "notes": ["BoltzTraP2 interpolated the bands from 177 k-points that symmetry leaves distinct, and misses further points near the edges by about 1 meV.", "Each mass is that of one parabolic band with as many electrons and the same conductivity or Seebeck coefficient. Those are of the electrons alone, and count the undoped crystal's own among them.", "The values without an axis are for grains of all orientations side by side.", "While one sign of carrier conducts, the coefficient depends on how the relaxation time changes with energy, and not on its length. The second set of values has scattering in proportion to the density of states, which in doped crystals missed measurements by more, nearly always falling short, and sometimes had the wrong sign.", "The highest power factor is sought among the dopings of 10¹⁷ to 10²¹ per cm³ that give the coefficient the carriers' own sign, and leave the Fermi level within 0.5 eV of the gap.", "Doping only moves the Fermi level in the static crystal's bands, which is crude at 10²¹ per cm³. Phonon drag and polarons are left out, and whether the crystal can be so doped or so heated isn't calculated.", "The remaining notes are on the crystal's structure and ground state.", "r²SCAN+rVV10 puts Cu's and Ag's filled d levels too high, so such a compound's gap is typically 0.6 to 1.1 eV too narrow, and can close."], "caution": "Some of these results are doubtful; see the notes after them.", "values": {"net_doping_per_cm3": [1e+18, 1e+19, 1e+20, 1e+21], "seebeck_coefficient_microvolt_per_K": {"300 K": [-233, -83, -24, null], "600 K": [-325, -148, -48, null], "900 K": [-362, -198, -73, null]}, "seebeck_coefficient_with_scattering_by_density_of_states_microvolt_per_K": {"300 K": [-181, -46, -4, null], "600 K": [-265, -94, -10, null], "900 K": [-310, -135, -18, null]}, "seebeck_coefficient_by_axis_microvolt_per_K": {"a": {"300 K": [-232, -83, -24, null], "600 K": [-324, -148, -48, null], "900 K": [-359, -197, -72, null]}, "c": {"300 K": [-234, -83, -24, null], "600 K": [-326, -149, -49, null], "900 K": [-371, -199, -73, null]}}, "conductivity_over_relaxation_time_1e18_per_ohm_m_s": {"300 K": [0.21, 1.8, 12, null], "600 K": [0.19, 1.7, 12, null], "900 K": [0.18, 1.6, 11, null]}, "conductivity_over_relaxation_time_by_axis_1e18_per_ohm_m_s": {"a": {"300 K": [0.22, 2.0, 13, null], "600 K": [0.2, 1.8, 12, null], "900 K": [0.2, 1.7, 12, null]}, "c": {"300 K": [0.18, 1.6, 11, null], "600 K": [0.16, 1.5, 10, null], "900 K": [0.16, 1.4, 10, null]}}, "undoped_seebeck_coefficient_microvolt_per_K": {"600 K": -492, "900 K": -334}, "undoped_seebeck_coefficient_with_scattering_by_density_of_states_microvolt_per_K": {"600 K": -644, "900 K": -413}, "undoped_seebeck_coefficient_by_axis_microvolt_per_K": {"a": {"600 K": -441, "900 K": -305}, "c": {"600 K": -637, "900 K": -413}}, "undoped_conductivity_over_relaxation_time_1e18_per_ohm_m_s": {"600 K": 0.0024, "900 K": 0.06}, "undoped_conductivity_over_relaxation_time_by_axis_1e18_per_ohm_m_s": {"a": {"600 K": 0.0027, "900 K": 0.066}, "c": {"600 K": 0.0019, "900 K": 0.049}}, "undoped_carriers_of_each_sign_per_cm3": {"600 K": 1.1e+16, "900 K": 3.2e+17}, "fermi_level_above_the_conduction_band_bottom_eV": {"300 K": [0.0, 0.12, 0.44, null], "600 K": [-0.06, 0.1, 0.43, null], "900 K": [-0.14, 0.06, 0.42, null]}, "conductivity_mass_in_electron_masses": {"300 K": [0.14, 0.15, 0.24, null], "600 K": [0.15, 0.16, 0.24, null], "900 K": [0.17, 0.18, 0.25, null]}, "seebeck_mass_in_electron_masses": {"300 K": [0.13, 0.13, 0.17, null], "600 K": [0.13, 0.14, 0.17, null], "900 K": [0.14, 0.15, 0.18, null]}, "highest_power_factor_over_relaxation_time_1e10_W_per_m_K2_s": {"300 K": 1.4, "600 K": 3.8, "900 K": 6.9}, "doping_at_that_power_factor_per_cm3": {"300 K": 4e+18, "600 K": 1e+19, "900 K": 3e+19}, "seebeck_coefficient_at_that_power_factor_microvolt_per_K": {"300 K": -130, "600 K": -136, "900 K": -134}, "gap_of_these_bands_eV": 0.82}, "structure": {"cell": {"a": 5.801, "c": 12.022}, "sites": [["Ag", "4d", 0, 0.5, 0.25], ["Cd", "2a", 0, 0, 0], ["Si", "2b", 0, 0, 0.5], ["Se", "8i", 0.2217, 0.2217, 0.3846]], "relaxed_in": "r²SCAN+rVV10", "starting_structure": "a calculated one, made by putting other elements into a structure from the Materials Project or the Crystallography Open Database and relaxing it with the learned potential PET-OMat"}, "ground_state": {"method": "r²SCAN+rVV10", "program": "dft", "energy_above_hull_meV_per_atom": 30, "magnetic_order": "none"}, "notes_on_the_results": {"notes": ["The undoped crystal's own electrons and holes change the coefficient by 10 μV/K or more up to 10¹⁸ per cm³ at 900 K, and the second set's often at heavier doping and lower temperature too. Those values hang on the gap, and on giving electrons and holes the same relaxation time. r²SCAN usually makes a gap too narrow. HSE06 gives these bands a gap of 1.40 eV.", "The bands have a gap of 0.82 eV, against a gap of 0.82 eV without spin–orbit coupling.", "Within 0.3 eV of their bottom, the conduction bands have minima at Γ (one valley).", "The undoped values hang on the gap, and the coefficient above all on the assumption that electrons and holes have the same relaxation time. At 600 K they hold only for a perfect crystal, since a real one's defects can outnumber so few carriers. At 300 K the gap is too wide for the sums to give them.", "A null Seebeck coefficient at one doping is where the Fermi level would lie over 0.5 eV beyond the gap, which wasn't calculated."]}, "run_times": {"this_property": ["r²SCAN single point, 2 runs (8 atoms): 7 s (75 k-points) and 10 s (200 k-points) on 4 vCPUs (Intel Xeon).", "r²SCAN single point with band energies, 2 runs (8 atoms, 147 k-points): 10 s (bands at 7 k-points) and 22 s (bands at 71 k-points) on 4 vCPUs (Intel Xeon).", "r²SCAN+SOC single point with band energies, 4 runs (8 atoms, 5×5×5 k-mesh): from 31 s (bands at 27 k-points) to 3.0 min (bands at 100 k-points) on 16 vCPUs (Intel Xeon), summing to 5.9 min.", "BoltzTraP2, band interpolation and Boltzmann transport (8 atoms, 10 bands, 177 irreducible k-points): 8 s on 4 vCPUs (AMD EPYC).", "BoltzTraP2, band interpolation and search for valleys (8 atoms, 10 bands, 177 irreducible k-points): 7 s on 4 vCPUs (AMD EPYC).", "Together these used 99 vCPU-minutes."]}}